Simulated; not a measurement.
{"formula": "K4Mo2O6S2·3H2O", "space_group": "C2/c", "property": "surface energy and band edges", "of": {"face": "(0 0 1)", "termination": "OH, with K at 0.52 Å beneath it as cut"}, "method": {"name": "r²SCAN on a slab, with HSE06 for the band edges that are marked so", "program": "dft", "known_error": "In our tests on ten faces, ionisation energies were on average 0.4 eV off in HSE06 and 0.8 in r²SCAN, and up to 1.1 and 1.7 too low (MgO), and seven faces' affinities 0.3 and 0.4 eV off on average, and up to 0.9 and 1.2; the surface energy is untested."}, "notes": ["The band edges are the crystal's own, and leave out the face's states in the gap.", "The cut breaks 4.9 K–O (2.74 Å) and 4.9 K–S (3.46 Å) bonds per nm², besides 4.9 H···O (1.78 Å) hydrogen bonds, for the two new faces together.", "The slab is bare and stoichiometric. A learned potential (PET-OMat) chose its cut and starting positions, from which r²SCAN relaxed it, with its middle held. A reconstruction may have been missed.", "The remaining notes are on the crystal's structure and ground state.", "In a wide-gap oxide of Ti, V, Nb, Ta, Mo or W, the gap in r²SCAN is typically 0 to 15% below the measured edge of absorption, by our tests."], "caution": "Some of these results are doubtful; see the notes after them.", "structure": {"cell": {"a": 9.867, "b": 8.356, "c": 18.492, "beta": 99.34}, "sites": [["K", "8f", 0.0677, 0.1944, 0.0611], ["K", "8f", 0.2067, 0.0134, 0.7861], ["Mo", "8f", 0.0757, 0.3842, 0.8794], ["O", "4e", 0, 0.2097, 0.25], ["O", "8f", 0.0201, 0.4425, 0.1493], ["O", "8f", 0.1627, 0.4097, 0.9693], ["O", "8f", 0.1949, 0.1148, 0.4286], ["O", "8f", 0.1993, 0.3431, 0.8241], ["H", "8f", 0.0042, 0.2844, 0.2096], ["H", "8f", 0.2378, 0.304, 0.5789], ["H", "8f", 0.2455, 0.0446, 0.4659], ["S", "8f", 0.0647, 0.1728, 0.6235]], "relaxed_in": "r²SCAN", "starting_structure": "a calculated one from the Materials Project", "slab": {"atoms": 92, "thickness_A": 36.5, "surface_cell": {"a": 6.47, "b": 6.47, "gamma": 99.5}}}, "values": {"surface_energy_J_per_m2": 0.24, "ionisation_energy_eV": 6.21, "electron_affinity_eV": 2.62, "ionisation_energy_hse06_eV": 6.71, "electron_affinity_hse06_eV": 2.32, "gap_at_face_eV": 3.35, "filled_surface_states_above_valence_top_eV": 0.23, "tensile_surface_stress_averaged_over_directions_N_per_m": 0.5, "outer_atoms_move_out_from_slab_middle_A": {"H": -0.14, "O": -0.07}}, "ground_state": {"method": "r²SCAN", "program": "dft", "energy_above_hull_meV_per_atom": 0, "magnetic_order": "none"}, "notes_on_the_results": {"notes": ["Relaxing moves H atoms by up to 1.2 Å, so the values are of a face that has rearranged, and may no longer end as it was cut."]}, "run_times": {"this_property": ["The learned potential PET-OMat, first guess at the structure, which DFT may not use (46 atoms): 11 s on 4 vCPUs (Intel Xeon).", "The learned potential PET-OMat, screening and relaxations of candidate slabs, 4 runs: from 2.7 min (at most 128 atoms, 1 face) to 32 min (at most 200 atoms, 11 faces) on 16 vCPUs (AMD EPYC), summing to 57 min.", "r²SCAN relaxation in a fixed cell, 8 runs (cell with vacuum): from 33 s (92 atoms, 9 k-points, 5 steps) to 4.8 min (230 atoms, 2 k-points, 14 steps) on 16 vCPUs, summing to 12 min.", "r²SCAN single point, 14 runs: from 12 s (46 atoms, 36 k-points) to 3.8 min (230 atoms, 6 k-points, cell with vacuum) on 16 vCPUs, summing to 15 min.", "r²SCAN single point (46 atoms, 4 k-points, cell with vacuum): 23 s on 4 vCPUs (AMD EPYC).", "r²SCAN single point with band energies, 5 runs: from 10 s (46 atoms, 15 k-points, bands at 1 k-point) to 6.0 min (230 atoms, 6 k-points, bands at 11 k-points, cell with vacuum) on 16 vCPUs, summing to 13 min.", "r²SCAN single point with band energies (46 atoms, 9 k-points, bands at 1 k-point): 17 s on 4 vCPUs (AMD EPYC).", "HSE06 single point with band energies (46 atoms, 9 k-points, bands at 3 k-points): 21 s on 16 vCPUs (AMD EPYC).", "HSE06 single point, 4 runs (cell with vacuum): from 28 s (46 atoms, 4 k-points) to 3.5 min (138 atoms, 2 k-points) on 16 vCPUs (AMD EPYC), summing to 7.9 min.", "Together these used 28 vCPU-hours.", "These runs were for 4 cuts of its faces together."]}}